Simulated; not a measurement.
{"formula": "CsH", "space_group": "Fm-3m", "property": "a first look at the mean thermal expansion and, from orthorhombic up, each axis's", "method": {"name": "quasi-harmonic phonons in a learned potential, starting from the crystal as relaxed in r²SCAN+rVV10", "program": "the learned potential PET-OMat", "settings": {"potential": "PET-OMat"}, "run_in": "PET-OMat", "by_quantity": ["Grüneisen parameter, linear thermal expansion: PET-OMat, quasi-harmonic to first order, on a structure that the potential relaxed and DFT didn't, at 300 K", "heat capacity: PET-OMat, quasi-harmonic to first order, at constant pressure, on a structure that the potential relaxed and DFT didn't, at 300 K"], "in_general": "The potential, not DFT, relaxes the crystal, whose phonons are calculated with it pulled and pushed. Grüneisen's relation gives the expansion, at the volume of 0 K. A potential's phonons can change erratically with strain. Which axis expands most is often wrong. The potential gives the forces and stresses. Our own scripts relax the crystal and take its compliance and force constants by finite differences, phonopy interpolates those, and the scripts sum over the modes.", "caveats": ["This first-order formula was chosen here over the full quasi-harmonic one because it matched measured expansions better, and this crystal may have been among those compared."]}, "notes": ["Thermal expansion, quasi-harmonic to first order, in the learned potential PET-OMat, which learned PBE. The potential itself relaxed the crystal, to 33.42 Å³ per atom, and every value here is for that structure, which DFT didn't relax. The phonons are on a dense mesh, with the crystal pulled and pushed a little. It leaves out electrons, spins, defects, melting and other changes of phase, and any anharmonicity beyond the modes' shift with strain."], "caution": "Some of these results are doubtful; see the notes after them.", "values": {"mean_linear_thermal_expansion_at_300_K_by_a_learned_potential_in_10⁻⁶/K": 43.2, "mean_linear_thermal_expansion_from_300_to_1000_K_by_a_learned_potential_in_10⁻⁶/K": null, "mean_Grüneisen_parameter_at_300_K_by_a_learned_potential": 1.26, "thermal_pressure_coefficient_at_300_K_by_a_learned_potential_in_MPa/K": 1.27, "Reuss_bulk_modulus_at_300_K_by_a_learned_potential_in_GPa": null, "heat_capacity_at_constant_pressure_at_300_K_by_a_learned_potential_in_J/(K·mol_of_atoms)": 22.1, "thermal_expansion_along_a_at_300_K_by_a_learned_potential_in_10⁻⁶/K": 43.2, "thermal_expansion_along_b_at_300_K_by_a_learned_potential_in_10⁻⁶/K": 43.2, "thermal_expansion_along_c_at_300_K_by_a_learned_potential_in_10⁻⁶/K": 43.2}, "structure": {"cell": {"a": 6.285}, "sites": [["Cs", "4a", 0, 0, 0], ["H", "4b", 0.5, 0.5, 0.5]], "relaxed_in": "r²SCAN+rVV10", "starting_structure": "a measured one from the Crystallography Open Database"}, "notes_on_the_results": {"notes": ["At 300 K the mean linear coefficient is 43.2 × 10⁻⁶/K. The mean coefficient is 20.4 at 100 K, 34.9 at 200 K and 47.2 at 400 K. By 500 K its mean length has changed by over 1.7%, beyond which this first-order theory isn't trusted. At face value, and if the crystal stays solid, it gives an average of 50.2 from 300 to 1000 K, which isn't counted as a result. The modes and the stiffness are kept as at 0 K, so a real crystal's coefficient usually rises further when hot.", "At 300 K the coefficient is the mean Grüneisen parameter, 1.26, times the heat capacity, 1.01 J/(K cm³), over three times the bulk modulus, 9.8 GPa by Reuss's bound, all at the volume that zero-point motion gives at 0 K. The first two multiply to the thermal pressure coefficient, by which the pressure rises at fixed volume: 1.27 MPa/K.", "The lower half of the modes, at 41 cm⁻¹ on average and with 100% of their kinetic energy on Cs, have a Grüneisen parameter of 0.86, and add 17.4 × 10⁻⁶/K to the mean coefficient. For the upper half (446 cm⁻¹, 100% on H) those are 1.84 and 25.8.", "Zero-point motion changes the static crystal's volume by +3.73%, and warming to 300 K by a further +2.46%. The bulk modulus, 9.3 GPa in the static crystal, rises with that, where a crystal's usually falls. So the 10.1 GPa that it comes to when warm isn't counted as a result, and the coefficients, which are divided by it, are less sure. The heat capacity at 300 K is 21.1 J/(K·mol of atoms) at constant volume, and 22.1 at constant pressure."]}, "run_times": {"this_calculation": ["The learned potential PET-OMat, relaxation (2 atoms): 10 s on 4 vCPUs (AMD EPYC).", "The learned potential PET-OMat, relaxation, and quasi-harmonic phonons in supercells (2-atom unit cell): 34 s on 4 vCPUs (AMD EPYC).", "Together these used 2.9 vCPU-minutes."]}}